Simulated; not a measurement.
{"formula": "TmCoC2", "space_group": "Amm2", "property": "Bader charges", "method": {"name": "r²SCAN, with Bader's analysis of the density", "program": "our DFT code", "known_error": "In our tests on ten compounds of lanthanides with 4f in the core, our DFT code's charge on the lanthanide was 0.03 to 0.08 e higher than VASP's, and no other element's differed by more."}, "notes": ["A Bader charge is not an oxidation state: in a salt it's usually smaller, and in an alloy it also counts how the atoms share the space.", "Our own script averages the atoms' charges, and gives any maximum of the density on a bond between two like atoms of a non-metal or metalloid to those atoms.", "Electrons between the atoms, as in an electride, count as an atom's unless the density has a maximum there.", "The remaining notes are on the crystal's structure and ground state.", "Tm is calculated as trivalent, with its 4f electrons held in the core, so their moment and levels are left out. Its PAW file is pslibrary's, regenerated with an added f projector that was set by agreement with VASP."], "structure": {"cell": {"a": 3.467, "b": 4.45, "c": 5.921}, "sites": [["Tm", "2a", 0, 0, 0], ["Co", "2b", 0.5, 0, 0.384], ["C", "4e", 0.5, 0.1546, 0.693]], "relaxed_in": "r²SCAN", "starting_structure": "a calculated one from the Materials Project"}, "values": {"mean_charges_e": {"Tm": 1.83, "Co": 0.13, "C": -0.98}, "mean_basin_volumes_Å3": {"Tm": 13.0, "Co": 12.0, "C": 10.3}}, "ground_state": {"method": "r²SCAN", "program": "our DFT code", "energy_above_hull_meV_per_atom": 0, "magnetic_order_without_4f_moments": "none"}, "run_times": {"this_property": ["Our DFT code, r²SCAN single point with Bader charges (4 atoms, 4,500 k-points): 31 s on 4 vCPUs (AMD EPYC)."]}}